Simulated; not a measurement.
{"formula": "Mg", "space_group": "P6_3/mmc", "property": "the elastic constants, and the bulk, shear and Young's moduli, in a hybrid", "method": {"name": "small strains in a hybrid, starting from the crystal as relaxed in r²SCAN0", "program": "dft", "run_in": "r²SCAN0", "as_run": ["The DFT code strained the relaxed crystal in r²SCAN0. Its stresses are corrected for a coarse k-mesh by runs of r²SCAN. r²SCAN has next to no gap there, so that correction is rough. With unscreened exchange a metal's shear constants may be further off."], "in_general": "The crystal is strained slightly along each independent direction, in the hybrid that relaxed it and its own magnetic order. Each cell's atoms are relaxed on a coarse k-mesh, and r²SCAN's change of stress on a fine one corrects for that, except in a magnetic or correlated insulator, or where a strain nearly closes r²SCAN's gap. The moduli are Hill's means at 0 K. The DFT code relaxes the crystal and each strained cell's atoms, and gives the stresses. Our own scripts combine them and fit the constants."}, "caution": "Some of these results are doubtful; see the notes after them.", "structure": {"cell": {"a": 3.188, "c": 5.124}, "sites": [["Mg", "2c", "1/3", "2/3", 0.25]], "relaxed_in": "r²SCAN0", "starting_structure": "a measured one from the Crystallography Open Database"}, "values": {"bulk_modulus_in_GPa": 40, "shear_modulus_in_GPa": 28, "Young's_modulus_in_GPa": 68}, "notes_on_the_results": {"notes": ["The DFT code strained the relaxed crystal in r²SCAN0. Its stresses are corrected for a coarse k-mesh by runs of r²SCAN. r²SCAN has next to no gap there, so that correction is rough. With unscreened exchange a metal's shear constants may be further off.", "Elastic constants in GPa (atoms relaxed under strains of about 2%, x along a and y in the plane of a and b): C₁₁ = 75.6, C₁₂ = 24.6, C₁₃ = 19.1, C₃₃ = 84.0, C₄₄ = 28.6.", "A polycrystal, by Hill's mean: bulk modulus 40.1 GPa, shear modulus 27.9 GPa, Young's modulus 68.0 GPa, Poisson's ratio 0.22.", "With 1,764 k-points on the coarse mesh in place of 1,152, the bulk and shear moduli are 39.9 and 25.3 GPa, and single strains' stiffnesses move by up to 16%.", "Held at the hybrid's lattice and not its own, and with its atoms relaxed, r²SCAN gives a bulk modulus of 40.0 GPa and a shear modulus of 22.3 GPa."], "on_the_method": {"caveats": ["With 1,764 k-points on the coarse mesh in place of 1,152, the bulk and shear moduli are 39.9 and 25.3 GPa, and single strains' stiffnesses move by up to 16%."]}}, "run_times": {"this_calculation": ["r²SCAN relaxation in a fixed cell for the elastic constants, 5 runs (2 atoms, 10,816 k-points): from 3 s (1 step) to 18 s (3 steps) on 16 vCPUs (AMD EPYC), summing to 47 s.", "r²SCAN0 relaxation in a fixed cell for the elastic constants, 4 runs (2 atoms, 1,152 k-points, 1 step): 25 to 42 s each on 16 vCPUs (AMD EPYC), summing to 2.4 min.", "r²SCAN single point for the elastic constants, 10 runs (2 atoms): from 1 s (1,152 k-points) to 6 s (1,764 k-points) on 4 vCPUs, summing to 34 s.", "r²SCAN single point for the elastic constants, 2 runs (2 atoms, 10,816 k-points): 8 to 9 s each on 16 vCPUs (AMD EPYC).", "r²SCAN0 single point for the elastic constants, 4 runs (2 atoms, 1,764 k-points): 21 to 62 s each on 16 vCPUs, summing to 2.7 min.", "Together these used 1.7 vCPU-hours."]}}